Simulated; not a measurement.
{"formula": "Ti2CrGe2", "space_group": "P4/mbm", "property": "magnetic moments under pressure", "method": {"name": "r²SCAN, from cells of slightly less and more volume with the shape and atoms relaxed, at 0 K", "program": "dft", "known_error": "In our tests of r²SCAN on three strongly magnetic metals, the net moment's fall with pressure was within 12% of the measured one in two of them, but three times too small in YFe₂, and in 29 crystals whose d ln m/d ln V was 1 or more, another meta-GGA found no magnetic order in half, and typically differed by a factor of two in the rest."}, "notes": ["The remaining notes are on the crystal's structure and ground state.", "r²SCAN puts the magnetic metals Cr, Fe and Co too low in energy beside many of their compounds, so one that has been made can seem unstable, most of all where that element is among its competing phases.", "r²SCAN can give a metal moments that are too large, or that the real one lacks, and can choose the wrong order."], "values": {"log_moment_slope_with_log_volume": 1.69, "hydrostatic_bulk_modulus_GPa": 120}, "structure": {"cell": {"a": 6.513, "c": 3.662}, "sites": [["Ti", "4g", 0.1675, 0.6675, 0], ["Cr", "2b", 0, 0, 0.5], ["Ge", "4h", 0.3634, 0.8634, 0.5]], "relaxed_in": "r²SCAN", "starting_structure": "a calculated one from the Alexandria database"}, "ground_state": {"method": "r²SCAN", "program": "dft", "energy_above_hull_meV_per_atom": 58, "magnetic_order": "ferrimagnetic"}, "notes_on_the_results": {"notes": ["With 2% less and more volume (steps of 0.02 in ln V), and the shape and atoms relaxed, in the same magnetic order, the pressure changes by +2.49 and −2.30 GPa, which is a bulk modulus of 120 GPa. Each 1% of volume changes a by 0.30% and c by 0.41%.", "The integral of the spin density's size, which is 0.93 μB per atom, changes by −3.51% when squeezed and by +3.25% when stretched, so d ln m/d ln V is 1.69. The net moment changes by −0.062 and +0.057 μB per formula unit."]}, "run_times": {"this_property": ["r²SCAN relaxation in a fixed cell, 7 runs (10 atoms, 576 k-points, spin-polarised): from 7 s (1 step) to 34 s (2 steps) on 16 vCPUs, summing to 2.2 min."]}}